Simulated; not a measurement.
{"formula": "Rb3LiCr2Br9", "space_group": "P-3m1", "property": "orbital make-up of the electronic states", "method": {"name": "r²SCAN+U+rVV10 (U = 1 eV on Cr), with Löwdin's projections of the states", "program": "our DFT code", "known_error": "In our tests on eleven compounds of Cr to Ni, VASP's U, which acts on other orbitals than our DFT code's, gave the d states 1 to 9 points more of the valence edge, in one made the lowest empty state another band's, and moved the d states' centre up by up to 0.4 eV and the anion's p down by up to 0.6 in the five where those were compared, while another choice of orbitals often changes a share by 10 to 60% of itself."}, "notes": ["Our DFT code projects the states on free atoms' orbitals, made orthogonal by Löwdin's method, and our own script averages over energy, so counts and shares are approximate.", "A shell's centre is the mean energy of the middle 80% of its filled states, over all its element's atoms, and its marks are the means around their 10% and 90% points. Its count includes its share of the bonds, so a formally empty shell has one too.", "Energies are from the valence-band top, and states are counted down to −17 eV. A shell may have gaps between its marks, so its centre is a mean and needn't be a level. Weight in a distant band can pull a mark far out, and the centre too.", "The U lowers the filled states of the shell that it acts on and raises the empty ones, so these figures depend on its size.", "The shares of the highest filled and the lowest empty state are means over any states that are degenerate with them. Those within 0.3 eV can differ, since a flatter band nearby can outweigh that state.", "The rest of the states lies in shells that aren't named, such as most elements' outer s, or in no orbital, as between the atoms. Most metals' empty p shells aren't projected on, so their neighbours' counts and shares take in part of that weight.", "These states are calculated without spin–orbit coupling, which would split Br 4p and Rb 4p.", "The remaining notes are on the crystal's structure and ground state.", "In our tests on five chlorides and bromides, the gap in r²SCAN with a U was up to 1.5 eV too narrow.", "r²SCAN+U+rVV10 can choose the wrong magnetic order, or give one to a crystal that really has none."], "caution": "The crystal's structure or ground state is in some doubt; see the notes after the results.", "values": {"filled_shells": {"Rb 4p": {"electrons_per_atom": 6.0, "centre_eV": -10.46, "lower_mark_eV": -10.5, "upper_mark_eV": -10.4}, "Cr 3d": {"electrons_per_atom": 4.6, "centre_eV": -2.85, "lower_mark_eV": -4.5, "upper_mark_eV": -1.1}, "Br 4p": {"electrons_per_atom": 5.6, "centre_eV": -2.76, "lower_mark_eV": -4.4, "upper_mark_eV": -1.5}}, "shares_within_0.3_eV_of_the_valence_band_top_percent": {"Cr 3d": 61, "Br 4p": 32, "the rest": 7}, "shares_within_0.3_eV_of_the_conduction_band_bottom_percent": {"Cr 3d": 63, "Br 4p": 29, "the rest": 8}, "shares_of_the_highest_filled_state_percent": {"Cr 3d": 55, "Br 4p": 39, "the rest": 6}, "shares_of_the_lowest_empty_state_percent": {"Cr 3d": 61, "Br 4p": 27, "the rest": 12}, "other_spins_edge_below_the_valence_band_top_eV": 1.1, "other_spins_edge_above_the_conduction_band_bottom_eV": 2.38, "top_and_bottom_have_opposite_spins": false}, "structure": {"cell": {"a": 7.382, "c": 9.062}, "sites": [["Rb", "1a", 0, 0, 0], ["Rb", "2d", "1/3", "2/3", 0.3411], ["Li", "1b", 0, 0, 0.5], ["Cr", "2d", "1/3", "2/3", 0.8297], ["Br", "3e", 0.5, 0, 0], ["Br", "6i", 0.1695, 0.8305, 0.674]], "relaxed_in": "r²SCAN+U+rVV10 (U = 1 eV on Cr)", "starting_structure": "a calculated one from the Alexandria database"}, "ground_state": {"method": "r²SCAN+U+rVV10", "program": "our DFT code", "energy_above_hull_meV_per_atom": 35, "magnetic_order": "ferromagnetic", "kind_of_order_is_decided_in_this_method": false}, "notes_on_the_results": {"notes": ["The highest energy at which Rb 4p holds most of the states is −10.36 eV, and the next band begins 4.35 eV above that.", "The remaining notes are on the crystal's structure and ground state.", "The magnetic order is undecided, since an order that lay near or below parallel spins in rougher runs has no final run on this structure.", "A distortion to a lower symmetry strains the crystal by up to 0.5% and shifts atoms by up to 0.06 Å, which is averaged out in the structure that is given.", "The electrons with a U may settle in several states, and this is the lowest that a search found in this cell."]}, "run_times": {"this_property": ["Our DFT code, r²SCAN+U+rVV10 single point with density of states (30 atoms, 45 k-points, 324-point k-mesh for the density of states, spin-polarised): 4.6 min on 16 vCPUs (AMD EPYC)."]}}